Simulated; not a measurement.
{"formula": "Hf2Fe3Co", "space_group": "R-3m", "property": "magnetic moments under pressure", "method": {"name": "r²SCAN, from cells of slightly less and more volume with the shape and atoms relaxed, at 0 K", "program": "dft", "known_error": "In our tests of r²SCAN on three strongly magnetic metals, the net moment's fall with pressure was within 12% of the measured one in two of them, but three times too small in YFe₂, and in 29 crystals whose d ln m/d ln V was 1 or more, another meta-GGA found no magnetic order in half, and typically differed by a factor of two in the rest."}, "notes": ["The values leave out spin–orbit coupling.", "The remaining notes are on the crystal's structure and ground state.", "r²SCAN puts the magnetic metals Cr, Fe and Co too low in energy beside many of their compounds, so one that has been made can seem unstable, most of all where that element is among its competing phases.", "r²SCAN can give a metal moments that are too large, or that the real one lacks, and can choose the wrong order."], "values": {"log_moment_slope_with_log_volume": 1.09, "hydrostatic_bulk_modulus_GPa": 161}, "structure": {"cell": {"a": 4.967, "c": 12.081}, "sites": [["Hf", "6c", 0, 0, 0.3747], ["Fe", "9d", 0.5, 0, 0.5], ["Co", "3a", 0, 0, 0]], "relaxed_in": "r²SCAN", "starting_structure": "a calculated one from the Alexandria database"}, "ground_state": {"method": "r²SCAN", "program": "dft", "energy_above_hull_meV_per_atom": 23, "magnetic_order": "ferromagnetic"}, "notes_on_the_results": {"notes": ["With 2% less and more volume (steps of 0.02 in ln V), and the shape and atoms relaxed, in the same magnetic order, the pressure changes by +3.35 and −3.11 GPa, which is a bulk modulus of 161 GPa. Each 1% of volume changes a by 0.35% and c by 0.30%.", "The integral of the spin density's size, which is 1.90 μB per atom, changes by −2.21% when squeezed and by +2.14% when stretched, so d ln m/d ln V is 1.09. The net moment changes by −0.093 and +0.072 μB per formula unit."]}, "run_times": {"this_property": ["r²SCAN relaxation in a fixed cell, 5 runs (6 atoms, 1,024 k-points, spin-polarised): from 11 s (1 step) to 26 s (3 steps) on 16 vCPUs (AMD EPYC), summing to 82 s."]}}